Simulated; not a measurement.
{"series": "dissociative adsorption, as the site changes (reaction: SnH₄(g) → SnH₃* + H*; crystal: Ge; face: (001)-2×1; cover of the other sites: none)", "what_changes": "the site", "about": "These values are gathered from the members' own records, and the series may have further members that aren't given here. A pair of members is compared in the methods that have both. The methods disagree on it if two put it in opposite orders, each by more than any stated margin, and it's otherwise too close to tell if one is within that margin. Signs are counted likewise. A percentage is null where the mean size is within the margin. Agreement between methods doesn't show that they're right.", "quantities": [{"quantity": "the adsorption energy, in eV", "methods_and_checks": ["Plane-wave PAW DFT on slabs in the DFT code, with no zero-point terms. A learned potential proposed the structures, r²SCAN+rVV10 converged them, and any other method is a single point on those. This sort of step missed our check against measurements. Against 3 measured activation energies of hydrides' and HCl's sticking on Si(001) and Ge(001), with zero-point terms added and the lowest of our mechanisms for each, r²SCAN+rVV10 was off by 0.33 eV on average (98% of their mean size), and too low in each. On the same structures the error was 0.26 eV (77%) in HSE06-D3(BJ), 0.21 eV (62%) in rev-vdW-DF2, 0.19 eV (57%) in RPBE. An apparent activation energy of sticking is only a rough measure of the saddle's energy from the gas. RPBE has no dispersion term, so can put a state that dispersion binds, as it does a large adsorbed molecule, far too high. The methods' agreement is therefore also counted without it."], "members": [{"member": "at neighbouring atoms of two dimers in one row (bare Ge and bare Ge)", "note": "Its own record lists a doubt.", "r²SCAN+rVV10": -0.54, "HSE06-D3(BJ)": -0.62, "rev-vdW-DF2": -0.41, "RPBE": -0.03}, {"member": "at the two atoms of one dimer (bare Ge and bare Ge)", "note": "Its own record lists a doubt.", "r²SCAN+rVV10": -0.54, "HSE06-D3(BJ)": -0.62, "rev-vdW-DF2": -0.41, "RPBE": -0.03}], "agreement": {"margin": 0.03, "all methods but RPBE": {"on_each_member's_sign": {"agree": 2, "disagree": 0}, "on_each_pair's_order": {"agree": 0, "disagree": 0, "too_close_to_tell": 1}}, "all methods": {"on_each_member's_sign": {"agree": 0, "disagree": 0, "too_close_to_tell": 2}, "on_each_pair's_order": {"agree": 0, "disagree": 0, "too_close_to_tell": 1}}, "HSE06-D3(BJ) against r²SCAN+rVV10": {"on_each_member's_sign": {"agree": 2, "disagree": 0}, "on_each_pair's_order": {"agree": 0, "disagree": 0, "too_close_to_tell": 1}, "mean_difference": -0.08, "mean_absolute_difference_as_percent_of_the_mean_size": 14.8, "mean_absolute_difference_in_changes_between_members_as_percent_of_their_mean_size": null}, "rev-vdW-DF2 against r²SCAN+rVV10": {"on_each_member's_sign": {"agree": 2, "disagree": 0}, "on_each_pair's_order": {"agree": 0, "disagree": 0, "too_close_to_tell": 1}, "mean_difference": 0.13, "mean_absolute_difference_as_percent_of_the_mean_size": 24.1, "mean_absolute_difference_in_changes_between_members_as_percent_of_their_mean_size": null}, "RPBE against r²SCAN+rVV10": {"on_each_member's_sign": {"agree": 0, "disagree": 0, "too_close_to_tell": 2}, "on_each_pair's_order": {"agree": 0, "disagree": 0, "too_close_to_tell": 1}, "mean_difference": 0.51, "mean_absolute_difference_as_percent_of_the_mean_size": 94.4, "mean_absolute_difference_in_changes_between_members_as_percent_of_their_mean_size": null}}}, {"quantity": "the reaction energy, in eV", "methods_and_checks": ["Plane-wave PAW DFT on slabs in the DFT code, with no zero-point terms. A learned potential proposed the structures, r²SCAN+rVV10 converged them, and any other method is a single point on those. This sort of step missed our check against measurements. Against 3 measured activation energies of hydrides' and HCl's sticking on Si(001) and Ge(001), with zero-point terms added and the lowest of our mechanisms for each, r²SCAN+rVV10 was off by 0.33 eV on average (98% of their mean size), and too low in each. On the same structures the error was 0.26 eV (77%) in HSE06-D3(BJ), 0.21 eV (62%) in rev-vdW-DF2, 0.19 eV (57%) in RPBE. An apparent activation energy of sticking is only a rough measure of the saddle's energy from the gas. RPBE has no dispersion term, so can put a state that dispersion binds, as it does a large adsorbed molecule, far too high. The methods' agreement is therefore also counted without it."], "members": [{"member": "at neighbouring atoms of two dimers in one row (bare Ge and bare Ge)", "note": "Its own record lists a doubt.", "r²SCAN+rVV10": -1.69, "HSE06-D3(BJ)": -1.75, "rev-vdW-DF2": -1.35, "RPBE": -0.97}, {"member": "at the two atoms of one dimer (bare Ge and bare Ge)", "note": "Its own record lists a doubt.", "r²SCAN+rVV10": -1.91, "HSE06-D3(BJ)": -2.0, "rev-vdW-DF2": -1.54, "RPBE": -1.15}], "agreement": {"margin": 0.03, "all methods but RPBE": {"on_each_member's_sign": {"agree": 2, "disagree": 0}, "on_each_pair's_order": {"agree": 1, "disagree": 0}}, "all methods": {"on_each_member's_sign": {"agree": 2, "disagree": 0}, "on_each_pair's_order": {"agree": 1, "disagree": 0}}, "HSE06-D3(BJ) against r²SCAN+rVV10": {"on_each_member's_sign": {"agree": 2, "disagree": 0}, "on_each_pair's_order": {"agree": 1, "disagree": 0}, "mean_difference": -0.075, "mean_absolute_difference_as_percent_of_the_mean_size": 4.2, "mean_absolute_difference_in_changes_between_members_as_percent_of_their_mean_size": 13.6}, "rev-vdW-DF2 against r²SCAN+rVV10": {"on_each_member's_sign": {"agree": 2, "disagree": 0}, "on_each_pair's_order": {"agree": 1, "disagree": 0}, "mean_difference": 0.355, "mean_absolute_difference_as_percent_of_the_mean_size": 19.7, "mean_absolute_difference_in_changes_between_members_as_percent_of_their_mean_size": 13.6}, "RPBE against r²SCAN+rVV10": {"on_each_member's_sign": {"agree": 2, "disagree": 0}, "on_each_pair's_order": {"agree": 1, "disagree": 0}, "mean_difference": 0.74, "mean_absolute_difference_as_percent_of_the_mean_size": 41.1, "mean_absolute_difference_in_changes_between_members_as_percent_of_their_mean_size": 18.2}}}]}